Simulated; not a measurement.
{"reaction": "InEt2(hmds) → InHEt(hmds) + C2H4", "what": "β-Hydride elimination from Et in (bis(trimethylsilyl)amido)diethylindium (INCA-1), in the gas", "ligands": {"Et": "ethyl", "hmds": "bis(trimethylsilyl)amido"}, "about": "Each species is calculated as one uncharged molecule in vacuum, in its lowest form found, whatever its form in a real solid, liquid or vapour. Molecules are chosen to fill series, and some have never been made.", "method": {"program": "The DFT code, in Gaussian basis sets, with all electrons and scalar relativity (X2C).", "structures": "Shapes, conformers and spins were searched with the learned potential OrbMol-v2. The lowest few of each spin were then relaxed in PBE0-D3(BJ), which also gave the harmonic vibrations. That used x2c-TZVPPall on C and H, and the energies' basis on other atoms.", "energies": "Single points on those structures, each with a search for lower electronic states, in x2c-TZVPPall (quadruple zeta from K on) with added diffuse functions, and with no counterpoise correction. Open shells are unrestricted, and so is a singlet where that lowers it. Each species has the spin that is lowest in ωB97M-V, which is the main method. ωB97M(2) is a double hybrid.", "CCSD(T)": "On restricted Hartree–Fock orbitals, in x2c-TZVPPall, plus MP2's change on going to x2c-QZVPPall with added diffuse functions. Hf to Hg instead have cc-pwCVTZ-PP and cc-pwCVQZ-PP, with core potentials. The valence is correlated, with any shells just under it, and the rest is frozen. It isn't extrapolated to a complete basis.", "thermal_terms": "An ideal gas at 1 bar, of rigid rotors with PBE0-D3(BJ)'s unscaled harmonic vibrations. The entropy of modes under about 100 cm⁻¹ is damped by Grimme's formula. Only one conformer counts, so entropies and free energies of floppy molecules are rough. All the methods share these terms, and the spin–orbit shift.", "charges_and_bond_orders": "Intrinsic charges and spin populations come from the DFT code's own form of intrinsic atomic orbitals, and bond orders are Wiberg–Mayer indices in similar orbitals.", "spin_orbit_coupling": "Its shift is that of self-consistent two-component PBE0, in a triple-zeta basis with spin–orbit core potentials on heavy atoms. A light degenerate radical has its first-order lowering instead, and a free F, Cl or Br atom has its hydride's shift plus that lowering (an atom's from the DFT code's built-in PBE atom)."}, "check_against_measurements": "This kind of step is unchecked, as the check had no such case. On 16 measured enthalpies of reductive elimination (of H2, CH4, SiH4 or a halogen, mostly from groups 13 and 14), ωB97M-V is off by a mean of 11 kJ/mol (3.7%), and passes the marks that were set beforehand.", "check_of_the_search": "Of 139 random reactions that were searched again, with 2.5 times the effort and other random starts, 0 of 263 species and 2 of 32 saddles came out over 4 kJ/mol lower. The largest fall in a barrier was 41 kJ/mol (13%). The reaction enthalpies moved by a mean of 0.1 kJ/mol (0.04%). That leaves out 1 whose repeat hadn't ended.", "products_less_reactants": {"enthalpy_at_298_K_kJ_per_mol": {"ωB97M-V": 106.7, "PBE0-D3(BJ)": 121.0, "r²SCAN-D4": 111.6, "ωB97M(2)": 109.4, "CCSD(T)": 107.1}, "agreement": "The 5 values agree on its sign. They span 14 kJ/mol, or 13% of ωB97M-V's.", "its_parts_kJ_per_mol": {"ωB97M-V electronic energy": 124.9, "spin–orbit shift": 0.0, "PBE0-D3(BJ) zero-point energy": -19.9, "heating to 298 K": 1.7}, "PBE0-D3(BJ)_entropy_at_298_K_J_per_mol_K": 161, "ωB97M-V_Gibbs_energy_at_1_bar_kJ_per_mol": {"298 K": 59, "500 K": 24, "700 K": -10}, "D3(BJ)_dispersion's_part_of_PBE0's_value_kJ_per_mol": 16.1}, "barrier": {"path": "One step, in the reactant's spin, in which a hydrogen moves from the ligand's β carbon to the centre, through a four-membered ring. No other mechanism was searched, and one may be faster.", "search": "It's the lowest found in 48 tries with the learned potential OrbMol-v2, refined in PBE0-D3(BJ). Only the potential's own saddle, which lies close by, was followed downhill to both sides.", "check_against_measurements": "This reaction counts as unchecked, as the check had too few cases like it. A check on 9 measured activation energies (of β-hydride elimination from alkyls of B, Al and Ga, and of the decay of SiH4, Si2H6 and GeH4) missed its marks, as only 5 gave a saddle in PBE0. With ωB97M-V added for such saddles, 9 of the same cases give one, and ωB97M-V is off by a mean of 10 kJ/mol (6.3%), and most on Si2H6, whose saddle lies under its products. Its changes between like molecules are 83% off, and too few are clear for a verdict.", "from_the_separate_reactants_to_the_saddle_without_tunnelling": {"enthalpy_at_298_K_kJ_per_mol": {"ωB97M-V": 177.8, "PBE0-D3(BJ)": 174.6, "r²SCAN-D4": 163.6, "ωB97M(2)": 178.0, "CCSD(T)": 178.4}, "agreement": "The 5 values agree on its sign. They span 15 kJ/mol, or 8% of ωB97M-V's.", "its_parts_kJ_per_mol": {"ωB97M-V electronic energy": 192.0, "spin–orbit shift": 0.1, "PBE0-D3(BJ) zero-point energy": -12.4, "heating to 298 K": -2.0}, "PBE0-D3(BJ)_entropy_at_298_K_J_per_mol_K": -14, "ωB97M-V_Gibbs_energy_at_1_bar_kJ_per_mol": {"298 K": 182, "500 K": 183, "700 K": 185}, "D3(BJ)_dispersion's_part_of_PBE0's_value_kJ_per_mol": 2.3}, "saddle_in_PBE0-D3(BJ)": {"imaginary_wavenumber_cm⁻¹": 895, "breaking": [{"bond": "C–H", "length_Å": 1.666, "order": 0.33}, {"bond": "In–C", "length_Å": 2.366, "order": 0.46}], "forming": [{"bond": "In–H", "length_Å": 1.875, "order": 0.51}], "moving_hydrogen's_intrinsic_charge_e": -0.12, "centre's_intrinsic_charge_e": 0.85, "atoms_Å": "In 0.000 0.000 0.000; C 0.973 0.671 -2.205; C -0.404 0.407 -2.295; H 1.331 1.693 -2.234; H 1.656 0.544 -0.691; H 1.685 -0.064 -2.560; H -1.100 1.233 -2.356; H -0.729 -0.547 -2.686; C -1.014 1.045 2.703; C -0.931 1.486 1.250; H -1.524 1.794 3.317; H -0.025 0.888 3.138; H -1.564 0.107 2.814; H -0.360 2.409 1.144; H -1.923 1.664 0.832; C 2.681 -2.694 -1.150; Si 1.671 -2.739 0.434; C 2.600 -1.771 1.748; C 1.594 -4.528 0.997; N 0.103 -2.059 0.203; Si -1.378 -2.911 -0.022; C -1.346 -3.946 -1.588; C -1.802 -4.028 1.426; C -2.799 -1.685 -0.166; H 3.636 -3.209 -1.024; H 2.899 -1.665 -1.446; H 2.142 -3.177 -1.969; H 3.587 -2.206 1.925; H 2.752 -0.730 1.453; H 2.053 -1.781 2.694; H 1.048 -5.164 0.297; H 2.611 -4.920 1.072; H 1.126 -4.623 1.978; H -0.540 -4.683 -1.558; H -2.285 -4.486 -1.732; H -1.181 -3.315 -2.466; H -1.755 -3.474 2.366; H -2.819 -4.414 1.314; H -1.131 -4.883 1.505; H -2.711 -1.028 -1.033; H -3.739 -2.235 -0.269; H -2.891 -1.061 0.728"}}, "rates": {"method": "Transition-state theory for this one path, with no tunnelling or recrossing. It's capped where the step or its reverse would outrun the collisions of hard spheres 5 Å across. It's the forward rate alone, in the high-pressure limit, so a small molecule at a reactor's pressure can be far slower, and a surface far faster. The rates aren't checked against measurements, and an error of 10 kJ/mol changes one 8-fold at 300 °C. The methods share their entropies, whose error can be tenfold too, and isn't in the spread.", "200 °C": {"log10_of_the_rate_per_s": {"ωB97M-V": -7.2, "PBE0-D3(BJ)": -6.9, "r²SCAN-D4": -5.7, "ωB97M(2)": -7.3, "CCSD(T)": -7.3}, "spread_across_methods_in_powers_of_ten": 1.6, "in_ωB97M-V": {"set_by": "the saddle", "ΔH_kJ_per_mol": 177, "log10_of_the_prefactor_of_exp(−ΔH/RT)_per_s": 12.3}}, "300 °C": {"log10_of_the_rate_per_s": {"ωB97M-V": -3.7, "PBE0-D3(BJ)": -3.4, "r²SCAN-D4": -2.4, "ωB97M(2)": -3.7, "CCSD(T)": -3.7}, "spread_across_methods_in_powers_of_ten": 1.3, "in_ωB97M-V": {"set_by": "the saddle", "ΔH_kJ_per_mol": 177, "log10_of_the_prefactor_of_exp(−ΔH/RT)_per_s": 12.5}}, "400 °C": {"log10_of_the_rate_per_s": {"ωB97M-V": -1.2, "PBE0-D3(BJ)": -0.9, "r²SCAN-D4": -0.1, "ωB97M(2)": -1.2, "CCSD(T)": -1.2}, "spread_across_methods_in_powers_of_ten": 1.1, "in_ωB97M-V": {"set_by": "the saddle", "ΔH_kJ_per_mol": 177, "log10_of_the_prefactor_of_exp(−ΔH/RT)_per_s": 12.6}}}, "species": [{"species": "InEt2(hmds)", "name": "(bis(trimethylsilyl)amido)diethylindium (INCA-1)", "formula": "C10H28InNSi2", "spin": "singlet", "starts_relaxed": {"by the learned potential": 40, "by DFT, until clearly higher": 2}, "in_PBE0-D3(BJ)": {"bonds_to_the_centre": [{"ligand": "Et", "count": 2, "distances_Å": {"In–C": 2.16}, "bond_order": 0.83, "relaxed_force_constant_N_per_m": 184, "ligand's_intrinsic_charge_e": -0.27}, {"ligand": "hmds", "count": 1, "distances_Å": {"In–N": 2.107}, "bond_order": 0.67, "relaxed_force_constant_N_per_m": 196, "ligand's_intrinsic_charge_e": -0.46}], "angles_degrees": {"C–In–C": [137], "C–In–N": [110, 112]}, "centre's_charge_e": {"intrinsic": 1.0, "Bader": 1.34}, "dipole_moment_D": 1.67, "highest_filled_level_eV": -6.2, "orbital_gap_eV": 5.56, "zero_point_energy_kJ_per_mol": 936.5, "entropy_at_298_K_J_per_mol_K": 705, "strongest_harmonic_infrared_bands_[cm⁻¹,km/mol]": [[832, 152], [847, 162], [894, 274], [1048, 512], [1269, 203]], "atoms_Å": "In 0.000 0.000 0.000; C 1.339 0.198 -2.787; C 0.634 1.075 -1.763; H 1.586 0.755 -3.695; H 2.272 -0.210 -2.394; H 0.726 -0.656 -3.080; H 1.269 1.906 -1.446; H -0.266 1.529 -2.188; C -0.403 -0.368 3.040; C -0.953 0.461 1.887; H -0.981 -0.221 3.957; H 0.632 -0.105 3.271; H -0.416 -1.436 2.811; H -0.877 1.530 2.091; H -2.016 0.248 1.736; C 2.798 -3.337 -1.270; Si 1.898 -2.606 0.205; C 2.870 -1.094 0.784; C 1.921 -3.879 1.584; N 0.316 -2.076 -0.167; Si -1.083 -2.994 -0.516; C -0.731 -4.420 -1.681; C -1.903 -3.687 1.025; C -2.326 -1.836 -1.341; H 3.827 -3.601 -1.014; H 2.825 -2.630 -2.103; H 2.299 -4.242 -1.623; H 3.899 -1.363 1.037; H 2.935 -0.322 0.009; H 2.434 -0.650 1.685; H 1.385 -4.785 1.288; H 2.943 -4.171 1.840; H 1.443 -3.490 2.486; H -0.053 -5.145 -1.223; H -1.651 -4.950 -1.940; H -0.268 -4.069 -2.606; H -2.189 -2.884 1.709; H -2.804 -4.255 0.780; H -1.224 -4.351 1.563; H -1.921 -1.400 -2.258; H -3.242 -2.369 -1.608; H -2.635 -1.020 -0.677"}}, {"species": "InHEt(hmds)", "name": "(bis(trimethylsilyl)amido)(ethyl)hydridoindium", "formula": "C8H24InNSi2", "spin": "singlet", "starts_relaxed": {"by the learned potential": 36, "by DFT, until clearly higher": 2}, "in_PBE0-D3(BJ)": {"bonds_to_the_centre": [{"ligand": "H", "count": 1, "distances_Å": {"In–H": 1.726}, "bond_order": 0.89, "relaxed_force_constant_N_per_m": 185, "ligand's_intrinsic_charge_e": -0.18}, {"ligand": "Et", "count": 1, "distances_Å": {"In–C": 2.158}, "bond_order": 0.86, "relaxed_force_constant_N_per_m": 187, "ligand's_intrinsic_charge_e": -0.27}, {"ligand": "hmds", "count": 1, "distances_Å": {"In–N": 2.09}, "bond_order": 0.69, "relaxed_force_constant_N_per_m": 211, "ligand's_intrinsic_charge_e": -0.44}], "angles_degrees": {"C–In–H": [132], "C–In–N": [113], "H–In–N": [115]}, "centre's_charge_e": {"intrinsic": 0.89, "Bader": 1.32}, "dipole_moment_D": 1.2, "highest_filled_level_eV": -6.35, "orbital_gap_eV": 5.42, "zero_point_energy_kJ_per_mol": 782.5, "entropy_at_298_K_J_per_mol_K": 647, "strongest_harmonic_infrared_bands_[cm⁻¹,km/mol]": [[479, 199], [896, 283], [1041, 552], [1267, 169], [1792, 255]], "atoms_Å": "In 0.000 0.000 0.000; H -1.583 -0.644 -0.240; C 2.867 0.922 -0.721; C 1.580 0.471 -1.392; H 2.700 1.761 -0.042; H 3.313 0.123 -0.125; H 3.617 1.234 -1.454; H 1.746 -0.399 -2.032; H 1.182 1.253 -2.046; C 1.632 -2.152 1.683; Si 1.441 -0.652 2.814; C 3.156 -0.002 3.210; C 0.652 -1.215 4.420; N 0.469 0.483 1.979; Si -0.254 1.927 2.552; C -1.806 1.612 3.556; C 0.928 2.946 3.590; C -0.749 2.932 1.033; H 2.133 -1.898 0.742; H 0.666 -2.613 1.453; H 2.243 -2.925 2.156; H 3.770 -0.773 3.682; H 3.103 0.847 3.894; H 3.668 0.334 2.306; H 1.258 -1.978 4.915; H -0.343 -1.630 4.244; H 0.545 -0.379 5.116; H -1.578 1.032 4.454; H -2.534 1.043 2.973; H -2.279 2.546 3.871; H 0.470 3.894 3.886; H 1.846 3.167 3.042; H 1.205 2.417 4.505; H -1.506 2.419 0.425; H 0.113 3.158 0.398; H -1.197 3.887 1.321"}}, {"species": "C2H4", "name": "ethylene", "formula": "C2H4", "smiles": "C=C", "spin": "singlet"}], "run_times": ["search over shapes, conformers and spins, with the learned potential OrbMol-v2, 3 runs (6 to 42 atoms): 14 to 532 s each on 4 vCPUs (AMD EPYC).", "PBE0-D3(BJ) relaxations and vibrations, in the DFT code, 2 runs (36 to 42 atoms): 517 to 519 s each on 16 vCPUs (AMD EPYC).", "single points in four functionals, with PBE0's charges and bond orders, in the DFT code, 3 runs (36 to 42 atoms): 309 to 399 s each on 16 vCPUs (AMD EPYC).", "PBE0-D3(BJ) relaxations and vibrations, in the DFT code (6 atoms): 10 s on 4 vCPUs (AMD EPYC).", "single points in four functionals, with PBE0's charges and bond orders, in the DFT code (6 atoms): 17 s on 4 vCPUs (AMD EPYC).", "PBE0 single points without and with spin–orbit coupling, in the DFT code, 3 runs (36 to 42 atoms): 36 to 49 s each on 16 vCPUs (AMD EPYC).", "CCSD(T) in a triple-zeta basis, and MP2 in a quadruple-zeta one, in the DFT code (42 atoms): 116 s on one H200.", "CCSD(T) in a triple-zeta basis, and MP2 in a quadruple-zeta one, in the DFT code, 2 runs (36 to 42 atoms): 66 to 172 s each on one H100.", "PBE0 single points without and with spin–orbit coupling, in the DFT code (6 atoms): 3 s on 4 vCPUs (AMD EPYC).", "CCSD(T) in a triple-zeta basis, and MP2 in a quadruple-zeta one, in the DFT code (6 atoms): 5 s on 4 vCPUs (AMD EPYC).", "search for the saddle point, with the learned potential OrbMol-v2 (42 atoms): 1,848 s on 4 vCPUs (AMD EPYC).", "PBE0-D3(BJ) saddle search and vibrations, in the DFT code (42 atoms): 551 s on 16 vCPUs (AMD EPYC)."]}